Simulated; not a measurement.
{"material": "amorphous SiO₂/largely crystalline HfO₂ with an oxide layer of 75% Na and 25% Ga", "family": "dipole layers between amorphous silica and largely crystalline hafnia", "design": {"dopant": "Ga", "codopant": "Na", "share": 75}, "added_cations_1e14_per_cm2": {"Ga": 1.81, "Na": 5.44}, "method": "Learned potentials made this structure. NEP89 quenched the two films, and PET-MAD relaxed them, and then, with every mass set to 25 u, melted the middle of the stack at 5000 K, held it at 3200 K for 4.5 ps, cooled it to 1400 K in 9 ps and then to 100 K, and relaxed it. r²SCAN at 500 eV (PAW, Γ point, dipole correction) then relaxed it for up to 12 steps, towards 0.12 eV/Å. Atoms tagged 0 stayed where the potentials put them, and those tagged 2 moved as one body. The undoped stacks' and crystalline oxides' values were calculated beforehand in the DFT code, with the same PAW files. A threshold shift is the vacuum step of a blank, which is the same stack with a layer of HfO₂, less this stack's.", "check_against_measurements": "This method missed its check: for six elements, differences between mean shifts were 0.32 V off, where 0.25 was allowed and predicting no change gives 0.44. That supports a large change's direction, and not its size. The other quantities are unchecked. No measured shift was compared for Ga. No measured shift was compared for Na.", "limits": "There is no silicon channel, gate metal or fixed charge, and the layer was put at the interface by hand. The potentials have no explicit long-range electrostatics. PET-MAD's energies favour large dipoles more than r²SCAN's do, so it probably exaggerates differences between layers. The slab's free faces can set its gap. The melt's height is fixed by an assumed volume for each oxide, which the added thickness mostly repeats.", "note": "This is one small glass. Its step scatters from glass to glass by 0.6 to 1.2 V, depending on the layer, so only the mean of many is a prediction. A state's shares are as the DFT code divides it among the atoms, and another division would give other shares.", "zero_of_the_shifts": "The blank only adds HfO₂ to HfO₂, which should shift nothing, yet its vacuum step lies 0.26 ± 0.05 V from that of the stack with no layer, for an unknown cause. So the zero of these shifts is unsure by about that much, and those from the blank were mostly more negative than the measured ones.", "threshold_shift_of_all_cells_V": {"mean": -1.174, "standard_error": 0.081, "cells": 125, "mean_from_the_stack_with_no_layer": -0.91}, "r2SCAN": {"vacuum_step_hafnia_less_silica_eV": -2.057, "slab_gap_eV": 2.997, "highest_filled_state_shares": {"Si": 0.05, "O": 0.94, "Hf": 0.0, "Na": 0.01, "Ga": 0.0}, "lowest_empty_state_shares": {"Si": 0.0, "O": 0.46, "Hf": 0.53, "Na": 0.0, "Ga": 0.0}, "threshold_shift_V": 0.517, "largest_force_left_eV_per_angstrom": 0.086, "dopants": {"Ga": {"effective_coordination_number": 3.7, "oxygen_bond_angstrom": 1.831, "share_of_its_oxygens_on_Si": 0.62, "share_of_its_oxygens_on_Hf": 0.38}, "Na": {"effective_coordination_number": 4.5, "oxygen_bond_angstrom": 2.394, "share_of_its_oxygens_on_Si": 0.65, "share_of_its_oxygens_on_Hf": 0.48}}, "Si_O_Si_bridges": 42, "oxygens_on_one_Si": 12, "O_O_bonds": 0}, "structure_from_the_learned_potentials": {"cell_angstrom": [10.5, 10.5, 29.0], "elements": "Si O Si O O O O Si Si Si O Si Si O O O O O Si O O O Si Si O O Si O O Si Si O Si O O O O O Si O O Si O O O O O Si Si O O O O Si Si O O O O O O Si Si O O O O Si O Si O O O Hf Hf O Hf Hf O Hf Hf O O O O O O O O O Hf Hf Hf O O O O O O O Hf Hf Hf Hf O O O O Hf O O O Hf O O Hf O O O O O Hf O O O O O Hf O O O O Hf O Hf Hf Hf Hf O O O O O Hf Na Na O Na O Ga O Na O Na O Na Ga O", "tags": "11111001000011011001110101010110000100111000010100101100000111001011101122211121121121111122211112121112121211111212221211212212111211111211122111111111111111", "positions_angstrom": [[6.368, 6.971, 9.863], [0.525, 0.121, 12.358], [1.908, 4.316, 10.948], [3.977, 0.368, 16.364], [7.255, 0.395, 10.21], [4.228, 0.771, 6.327], [3.615, 0.023, 8.681], [0.11, 6.714, 10.498], [8.544, 1.323, 6.443], [1.654, 8.799, 6.947], [7.317, 7.693, 6.424], [6.32, 3.353, 6.479], [8.068, 6.073, 11.987], [7.444, 3.163, 10.36], [10.498, 6.438, 8.868], [6.669, 6.094, 11.2], [9.106, 6.861, 11.059], [3.289, 8.769, 6.778], [4.272, 9.977, 7.296], [6.733, 8.481, 10.072], [4.253, 1.584, 13.774], [7.775, 6.987, 13.384], [1.027, 1.058, 6.158], [5.974, 3.057, 9.603], [3.034, 5.487, 8.344], [4.938, 2.323, 10.615], [7.544, 6.204, 7.066], [0.889, 8.051, 11.072], [8.376, 9.32, 8.307], [6.301, 9.765, 10.973], [8.38, 2.994, 11.704], [3.107, 3.1, 7.453], [0.102, 6.146, 7.288], [7.594, 2.522, 5.894], [7.888, 10.376, 6.027], [7.941, 2.194, 12.997], [9.104, 5.886, 6.76], [1.35, 9.315, 8.489], [3.769, 1.656, 15.334], [9.844, 0.037, 10.103], [0.726, 5.394, 11.244], [2.081, 4.222, 7.988], [1.308, 1.248, 7.764], [0.946, 4.78, 6.981], [2.177, 1.953, 5.38], [9.907, 2.396, 11.253], [8.712, 1.345, 8.087], [6.505, 8.198, 13.456], [7.343, 9.203, 7.027], [6.665, 4.953, 6.486], [5.068, 4.147, 13.001], [1.139, 9.95, 5.9], [4.774, 9.905, 11.225], [4.089, 5.528, 9.542], [8.544, 0.18, 9.211], [5.803, 9.532, 7.419], [6.145, 2.661, 7.957], [0.892, 7.412, 6.638], [7.179, 6.339, 8.645], [8.572, 4.571, 12.288], [1.562, 3.734, 9.453], [0.228, 1.006, 11.039], [2.012, 0.276, 8.875], [4.918, 3.121, 5.642], [2.331, 3.164, 11.989], [10.025, 1.533, 5.798], [1.71, 0.94, 10.312], [0.792, 8.943, 12.517], [5.32, 4.537, 9.382], [3.613, 2.255, 6.153], [4.748, 6.995, 9.639], [7.02, 9.346, 12.427], [2.078, 9.515, 21.771], [9.084, 7.844, 22.902], [0.345, 5.407, 21.293], [0.344, 6.01, 19.374], [9.07, 2.539, 20.749], [7.338, 2.033, 17.951], [9.093, 4.417, 21.799], [4.73, 5.637, 14.136], [5.502, 7.302, 18.996], [7.334, 6.598, 23.029], [5.153, 7.355, 13.162], [7.282, 1.129, 20.532], [5.582, 1.451, 22.476], [0.371, 0.845, 20.427], [7.323, 6.327, 19.402], [6.282, 7.329, 17.154], [2.545, 1.921, 18.551], [7.612, 3.472, 16.727], [3.825, 0.116, 22.308], [7.326, 0.115, 22.32], [5.581, 7.852, 22.895], [2.804, 9.208, 18.624], [3.846, 3.592, 20.135], [0.42, 0.462, 17.172], [5.452, 5.004, 18.112], [3.836, 9.038, 23.612], [8.43, 9.11, 18.484], [9.084, 1.447, 22.492], [10.031, 10.375, 18.759], [1.274, 5.464, 15.981], [4.042, 0.169, 18.413], [3.844, 5.41, 21.292], [3.722, 6.412, 19.352], [2.083, 1.451, 22.474], [6.331, 5.374, 15.213], [2.073, 6.945, 21.095], [7.126, 5.407, 17.01], [3.916, 0.96, 20.476], [9.142, 1.803, 18.779], [7.222, 0.61, 16.687], [2.104, 2.476, 20.645], [5.595, 4.424, 21.788], [8.924, 6.209, 17.294], [0.323, 0.113, 22.319], [5.575, 6.944, 21.089], [3.834, 6.596, 23.032], [2.937, 5.544, 14.912], [0.33, 9.033, 23.62], [5.399, 2.036, 18.647], [7.216, 9.113, 16.693], [7.324, 9.036, 23.62], [2.174, 8.805, 13.268], [2.094, 4.421, 21.79], [0.335, 6.593, 23.038], [7.357, 3.566, 20.095], [7.349, 5.408, 21.291], [0.366, 3.41, 20.296], [2.168, 1.922, 15.367], [4.537, 2.895, 16.104], [5.583, 9.516, 21.76], [4.06, 3.624, 17.933], [0.264, 8.592, 19.318], [1.16, 2.344, 16.97], [9.202, 7.21, 18.963], [5.636, 2.495, 20.75], [2.08, 7.847, 22.9], [5.523, 9.301, 18.608], [10.353, 6.014, 14.687], [8.906, 8.639, 15.849], [9.087, 6.94, 21.094], [9.078, 9.511, 21.774], [1.924, 7.454, 18.981], [2.166, 9.104, 15.66], [9.227, 3.946, 14.462], [3.247, 5.3, 10.906], [8.664, 0.095, 13.528], [2.268, 4.218, 17.417], [9.396, 7.492, 14.572], [0.107, 3.738, 16.157], [3.557, 7.964, 11.548], [1.562, 7.103, 17.062], [6.389, 2.785, 14.534], [9.931, 8.612, 13.275], [3.103, 0.191, 12.365], [4.16, 2.8, 12.232], [6.41, 8.886, 14.878]]}, "structure_after_r2SCAN": {"cell_angstrom": [10.5, 10.5, 29.0], "elements": "Si O Si O O O O Si Si Si O Si Si O O O O O Si O O O Si Si O O Si O O Si Si O Si O O O O O Si O O Si O O O O O Si Si O O O O Si Si O O O O O O Si Si O O O O Si O Si O O O Hf Hf O Hf Hf O Hf Hf O O O O O O O O O Hf Hf Hf O O O O O O O Hf Hf Hf Hf O O O O Hf O O O Hf O O Hf O O O O O Hf O O O O O Hf O O O O Hf O Hf Hf Hf Hf O O O O O Hf Na Na O Na O Ga O Na O Na O Na Ga O", "tags": "11111001000011011001110101010110000100111000010100101100000111001011101122211121121121111122211112121112121211111212221211212212111211111211122111111111111111", "positions_angstrom": [[6.359, 6.968, 9.853], [0.502, 0.095, 12.349], [1.909, 4.31, 10.943], [4.022, 0.209, 16.215], [7.264, 0.389, 10.215], [4.228, 0.771, 6.327], [3.615, 0.023, 8.681], [0.108, 6.696, 10.49], [8.544, 1.323, 6.443], [1.654, 8.799, 6.947], [7.317, 7.693, 6.424], [6.32, 3.353, 6.479], [8.062, 6.036, 11.955], [7.433, 3.14, 10.334], [10.498, 6.438, 8.868], [6.665, 6.072, 11.174], [9.105, 6.834, 11.049], [3.289, 8.769, 6.778], [4.272, 9.977, 7.296], [6.731, 8.475, 10.061], [4.283, 1.489, 13.651], [7.761, 6.94, 13.353], [1.027, 1.058, 6.158], [5.965, 3.043, 9.579], [3.034, 5.487, 8.344], [4.915, 2.253, 10.516], [7.544, 6.204, 7.066], [0.884, 8.038, 11.048], [8.376, 9.32, 8.307], [6.306, 9.757, 10.965], [8.383, 2.96, 11.658], [3.107, 3.1, 7.453], [0.102, 6.146, 7.288], [7.594, 2.522, 5.894], [7.888, 10.376, 6.027], [7.975, 2.132, 12.945], [9.104, 5.886, 6.76], [1.35, 9.315, 8.489], [3.8, 1.507, 15.203], [9.849, 0.022, 10.092], [0.724, 5.38, 11.244], [2.081, 4.222, 7.988], [1.308, 1.248, 7.764], [0.946, 4.78, 6.981], [2.177, 1.953, 5.38], [9.917, 2.391, 11.21], [8.712, 1.345, 8.087], [6.485, 8.14, 13.39], [7.343, 9.203, 7.027], [6.665, 4.953, 6.486], [5.121, 4.042, 12.839], [1.139, 9.95, 5.9], [4.78, 9.906, 11.218], [4.088, 5.524, 9.541], [8.544, 0.18, 9.211], [5.803, 9.532, 7.419], [6.145, 2.661, 7.957], [0.892, 7.412, 6.638], [7.179, 6.339, 8.645], [8.56, 4.532, 12.247], [1.564, 3.732, 9.45], [0.227, 0.99, 11.029], [2.012, 0.276, 8.875], [4.918, 3.121, 5.642], [2.331, 3.144, 11.968], [10.025, 1.533, 5.798], [1.712, 0.927, 10.319], [0.778, 8.913, 12.494], [5.314, 4.528, 9.393], [3.613, 2.255, 6.153], [4.742, 6.992, 9.628], [7.03, 9.314, 12.41], [2.098, 9.314, 21.583], [9.104, 7.642, 22.713], [0.365, 5.206, 21.104], [0.358, 5.822, 19.195], [9.101, 2.338, 20.568], [7.361, 1.936, 17.795], [9.114, 4.216, 21.61], [4.719, 5.543, 13.925], [5.507, 7.108, 18.819], [7.355, 6.397, 22.841], [5.143, 7.308, 13.044], [7.312, 0.936, 20.352], [5.603, 1.25, 22.287], [0.378, 0.643, 20.242], [7.345, 6.132, 19.223], [6.309, 7.166, 17.01], [2.562, 1.746, 18.389], [7.641, 3.335, 16.533], [3.846, -0.086, 22.12], [7.347, -0.086, 22.131], [5.602, 7.65, 22.706], [2.864, 9.0, 18.454], [3.867, 3.39, 19.974], [0.47, 0.256, 16.994], [5.482, 4.837, 17.948], [3.857, 8.836, 23.423], [8.424, 8.932, 18.388], [9.105, 1.246, 22.303], [10.037, 10.188, 18.562], [1.289, 5.291, 15.783], [4.071, -0.011, 18.242], [3.865, 5.209, 21.103], [3.73, 6.183, 19.165], [2.104, 1.25, 22.285], [6.28, 5.256, 15.051], [2.094, 6.743, 20.906], [7.127, 5.262, 16.814], [3.937, 0.754, 20.295], [9.179, 1.637, 18.586], [7.254, 0.491, 16.576], [2.122, 2.273, 20.46], [5.615, 4.223, 21.6], [8.937, 6.05, 17.1], [0.344, -0.088, 22.13], [5.596, 6.742, 20.9], [3.855, 6.395, 22.844], [2.94, 5.355, 14.706], [0.35, 8.832, 23.431], [5.412, 1.867, 18.486], [7.177, 8.997, 16.607], [7.344, 8.835, 23.432], [2.163, 8.781, 13.242], [2.114, 4.22, 21.602], [0.355, 6.391, 22.85], [7.379, 3.362, 19.898], [7.37, 5.206, 21.103], [0.389, 3.213, 20.114], [2.194, 1.744, 15.244], [4.559, 2.737, 15.986], [5.604, 9.315, 21.571], [4.069, 3.477, 17.788], [0.297, 8.416, 19.11], [1.16, 2.185, 16.819], [9.218, 7.035, 18.776], [5.655, 2.298, 20.572], [2.101, 7.646, 22.712], [5.568, 9.135, 18.427], [10.349, 5.909, 14.553], [8.888, 8.542, 15.791], [9.108, 6.739, 20.905], [9.098, 9.31, 21.586], [1.942, 7.258, 18.789], [2.047, 9.09, 15.594], [9.196, 3.816, 14.357], [3.243, 5.303, 10.908], [8.685, 0.035, 13.519], [2.275, 4.044, 17.248], [9.399, 7.399, 14.52], [0.128, 3.563, 15.971], [3.541, 7.973, 11.483], [1.589, 6.919, 16.883], [6.37, 2.711, 14.391], [9.929, 8.562, 13.256], [3.071, 0.13, 12.341], [4.156, 2.703, 12.128], [6.344, 8.793, 14.824]]}, "run_times": ["melt and quench of 2 cells with the learned potential PET-MAD, 64 runs (158 atoms): 2,685 to 6,241 s each on 4 vCPUs (AMD EPYC, Intel Xeon).", "r²SCAN relaxation, 125 runs (158 atoms): 138 to 780 s each on 16 vCPUs (AMD EPYC, Intel Xeon).", "HSE06 single point, 4 runs (158 atoms): 514 to 1,085 s each on 16 vCPUs (AMD EPYC, Intel Xeon)."]}